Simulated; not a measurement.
{"formula": "YSc5Au6", "space_group": "Immm", "property": "electric field gradients and quadrupole couplings", "method": {"name": "r²SCAN", "program": "dft", "known_error": "These runs use's own PAW data, which differ from the ground state's."}, "notes": ["The gradients are for atoms at rest. Vzz is the tensor's principal value of largest size. A coupling is the size of eQVzz/h, for the isotope's tabulated quadrupole moment Q (Stone, IAEA, INDC(NDS)-0833, 2021). A site's number counts its element's sites in the structure's order.", "Spin–orbit coupling is left out, which can move the gradients at and beside Au. In our tests it moved some heavy elements' by next to nothing, and Bi's in Bi₂Se₃ by over half."], "caution": "Some of these results are doubtful; see the notes after them.", "values": {"sites": {"Y": {"Vzz_1e21_V_per_m2": -1.37, "asymmetry": 0.03}, "Sc1": {"Vzz_1e21_V_per_m2": -1.03, "asymmetry": 0.5, "isotope": "45Sc", "quadrupole_coupling_size_MHz": 5.47, "highest_NQR_line_MHz": 1.14}, "Sc2": {"Vzz_1e21_V_per_m2": -0.36, "asymmetry": 0.34, "isotope": "45Sc", "quadrupole_coupling_size_MHz": 1.94, "highest_NQR_line_MHz": 0.411}, "Sc3": {"Vzz_1e21_V_per_m2": 0.87, "asymmetry": 0.18, "isotope": "45Sc", "quadrupole_coupling_size_MHz": 4.62, "highest_NQR_line_MHz": 0.986}, "Au1": {"Vzz_1e21_V_per_m2": -8.23, "asymmetry": 0.55, "Vzz_axis": "along b (towards a neighbouring Au)", "isotope": "197Au", "quadrupole_coupling_size_MHz": 109, "highest_NQR_line_MHz": 57.1}, "Au2": {"Vzz_1e21_V_per_m2": 1.6, "asymmetry": 0.15, "Vzz_axis": "at 21° to its shortest bond (to Sc)", "isotope": "197Au", "quadrupole_coupling_size_MHz": 21.2, "highest_NQR_line_MHz": 10.6}}}, "structure": {"cell": {"a": 4.819, "b": 6.889, "c": 14.44}, "sites": [["Y", "2a", 0, 0, 0], ["Sc", "2d", 0.5, 0, 0.5], ["Sc", "4i", 0, 0, 0.3307], ["Sc", "4j", 0.5, 0, 0.1638], ["Au", "4h", 0, 0.2275, 0.5], ["Au", "8l", 0, 0.2637, 0.1725]], "relaxed_in": "r²SCAN", "starting_structure": "a calculated one from the Alexandria database"}, "ground_state": {"method": "r²SCAN", "program": "dft", "energy_above_hull_meV_per_atom": 19, "magnetic_order": "none"}, "notes_on_the_results": {"notes": ["At Au2, a coarser mesh of k-points changes the gradient by 14%.", "By Löwdin's projections in the DFT code, Au1's d orbitals hold 9.60 electrons, and dxy + dx²−y² − (dxz + dyz)/2 − dz² is +0.01, with z along the axis of Vzz; Au2's d orbitals hold 9.60 electrons, and dxy + dx²−y² − (dxz + dyz)/2 − dz² is +0.01, with z along the axis of Vzz. These counts move charge from anions to cations, so they compare only between sites with like neighbours, and to about 0.03 electron. A positive imbalance makes Vzz more positive, but uneven p orbitals, which aren't counted, often outweigh it.", "The gradient at Au1 and Au2 is less sure than the known error says. Those of linear gold(I) were 11 to 38% too small, and those of square-planar gold(III) up to 1.9 mm/s off, most of all where the measured one is near zero.", "At Y, Sc1, Sc2 and Sc3, a coarser mesh of k-points may change the gradient by up to a quarter, or by 0.04 × 10²¹ V/m² where it is small."]}, "run_times": {"this_property": ["r²SCAN single point with electric field gradients (12 atoms, 960 k-points): 2.3 min on 4 vCPUs (Intel Xeon).", "r²SCAN single point with electric field gradients on a coarser k-mesh as a check (12 atoms, 432 k-points): 43 s on 4 vCPUs (Intel Xeon).", "r²SCAN single point (12 atoms, 432 k-points): 19 s on 16 vCPUs (AMD EPYC).", "Together these used 17 vCPU-minutes."]}}